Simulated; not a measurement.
{"formula": "SmNiSb", "space_group": "F-43m", "property": "effective masses", "method": {"name": "r²SCAN without spin–orbit coupling or phonons, as the bare bands' conductivity masses, averaged over each edge's carriers at 300 K", "program": "Our DFT code and BoltzTraP2 26.3.1", "known_error": "We have no test on the edges of a gap that may lie between d levels, whose masses depend strongly on the functional."}, "notes": ["The distance to the next band is the least at one k-point, among the states within 0.1 eV of the edge.", "Spin–orbit coupling on its heavy atoms can change the masses markedly.", "Real 4f levels, which are left out, can lie within the gap, and then take the place of a band edge.", "Spin–orbit coupling splits a degenerate valence top, and in our tests on nine cubic crystals made the holes' density-of-states mass 1.8 times lighter.", "The remaining notes are on the crystal's structure and ground state.", "Sm is calculated as trivalent, with its 4f electrons held in the core, so their moment and levels are left out. Its PAW file is pslibrary's, regenerated with an added f projector that was set by agreement with VASP.", "Sm's empty 4f level may really lie below the conduction band, and narrow the gap.", "The ground state's values with spin–orbit coupling are our DFT code's without it, plus the changes that VASP finds in r²SCAN, since our DFT code can't add it with our PAW files that hold 4f electrons in the core."], "caution": "The crystal's structure or ground state is in some doubt; see the notes after the results.", "structure": {"cell": {"a": 6.416}, "sites": [["Sm", "4a", 0, 0, 0], ["Ni", "4c", 0.25, 0.25, 0.25], ["Sb", "4b", 0.5, 0.5, 0.5]], "relaxed_in": "r²SCAN", "starting_structure": "a calculated one from the Alexandria database"}, "values": {"electron_mass_mₑ": 0.68, "electron_density_of_states_mass_mₑ": 2.9, "effective_density_of_conduction_states_at_300_K_per_cm3": 1.2e+20, "conduction_bottom_at": "X", "distance_to_the_next_conduction_band_eV": 2.26, "hole_mass_mₑ": 0.35, "hole_density_of_states_mass_mₑ": 1.1, "effective_density_of_valence_states_at_300_K_per_cm3": 2.8e+19, "valence_top_at": "Γ", "distance_to_the_next_valence_band_eV": 0.0}, "ground_state": {"method": "r²SCAN", "program": "our DFT code", "energy_above_hull_meV_per_atom": 0, "magnetic_order_without_4f_moments": "none"}, "notes_on_the_results": {"notes": ["Three bands meet at the valence top, to within 5 meV.", "The remaining notes are on the crystal's structure and ground state.", "Learned potentials relaxed some other structures of this formula and put them higher, and DFT didn't calculate them, so one may still be lower.", "Without spin–orbit coupling, a narrow gap in r²SCAN of a compound of Sb, Te, Hg or Tl can be too wide as well as too narrow."]}, "run_times": {"this_property": ["Our DFT code, r²SCAN single point with band energies, 6 runs (3 atoms, 7×7×7 k-mesh): from 5 s (bands at 35 k-points) to 23 s (bands at 320 k-points) on 4 vCPUs (Intel Xeon), summing to 74 s.", "BoltzTraP2, band interpolation and Boltzmann transport (3 atoms, 4 bands, 558 irreducible k-points): 31 s on 4 vCPUs (AMD EPYC).", "Together these used 7.0 vCPU-minutes."]}}